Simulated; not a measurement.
{"formula": "Ag2GaAl2", "space_group": "R-3m", "property": "electric field gradients and quadrupole couplings", "method": {"name": "r²SCAN", "program": "dft", "known_error": "In our tests on 74 crystals, 83 quadrupole couplings of various elements lay typically 10% from the measured ones, and within 25% four times in five, though small ones can be far off."}, "notes": ["The gradients are for atoms at rest. Vzz is the tensor's principal value of largest size. A coupling is the size of eQVzz/h, for the isotope's tabulated quadrupole moment Q (Stone, IAEA, INDC(NDS)-0833, 2021)."], "caution": "Some of these results are doubtful; see the notes after them.", "structure": {"cell": {"a": 2.972, "c": 32.623}, "sites": [["Ag", "6c", 0, 0, 0.2028], ["Ga", "3a", 0, 0, 0], ["Al", "6c", 0, 0, 0.3991]], "relaxed_in": "r²SCAN", "starting_structure": "a calculated one from the Alexandria database"}, "values": {"sites": {"Ag": {"Vzz_1e21_V_per_m2": -1.12, "asymmetry": 0.0}, "Ga": {"Vzz_1e21_V_per_m2": -6.62, "asymmetry": 0.0, "isotope": "69Ga", "quadrupole_coupling_size_MHz": 27.4, "highest_NQR_line_MHz": 13.7}, "Al": {"Vzz_1e21_V_per_m2": -0.86, "asymmetry": 0.0, "Vzz_axis": "along c", "isotope": "27Al", "quadrupole_coupling_size_MHz": 3.04, "highest_NQR_line_MHz": 0.913}}}, "ground_state": {"method": "r²SCAN", "program": "dft", "energy_above_hull_meV_per_atom": 42, "magnetic_order": "none"}, "notes_on_the_results": {"notes": ["By Löwdin's projections, Al's p orbital along the axis of Vzz holds 0.82 electrons, and the two across it 0.69 each on average. These counts move charge from anions to cations, so they compare only between sites with like neighbours, and to about 0.03 electron. In our tests an imbalance of under 0.2 electron followed the gradient poorly.", "At Ag and Ga, a coarser mesh of k-points may change the gradient by up to a quarter, or by 0.04 × 10²¹ V/m² where it is small."]}, "run_times": {"this_property": ["r²SCAN single point with electric field gradients (5 atoms, 5,488 k-points): 9 s on 16 vCPUs (AMD EPYC).", "r²SCAN single point with electric field gradients (5 atoms, 2,312 k-points): 16 s on 4 vCPUs (AMD EPYC).", "r²SCAN single point (5 atoms, 1,323 k-points): 11 s on 4 vCPUs (AMD EPYC).", "Together these used 4.2 vCPU-minutes."]}}